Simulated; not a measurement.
{"formula": "RbCeMgBr6", "space_group": "P-31c", "property": "Bader charges", "method": {"name": "r²SCAN+U (U = 1 eV on Ce), with Bader's analysis of the density", "program": "our DFT code", "known_error": "In our tests on over 100 crystals, our DFT code's and VASP's mean charges of an element differed by 0.01 e in the median, and by about 0.3 e at most, in perchlorates, where our DFT code's match a calculation with all the electrons."}, "notes": ["A Bader charge is not an oxidation state: in a salt it's usually smaller, and in an alloy it also counts how the atoms share the space.", "Our own script averages the atoms' charges, and gives any maximum of the density on a bond between two like atoms of a non-metal or metalloid to those atoms.", "The remaining notes are on the crystal's structure and ground state.", "In our tests on UO₂, CeO₂ and CeF₃, the gap in r²SCAN+U was about 1 to 3 eV too narrow (against the measured gaps in Chen and Kaltsoyannis, J. Phys. Chem. C 126, 11426, 2022; Lukens et al., Chemical Science, 2023; and Itoh et al., Journal of Luminescence, 2009).", "r²SCAN+U can choose the wrong magnetic order, or give one to a crystal that really has none."], "caution": "The crystal's structure or ground state is in some doubt; see the notes after the results.", "structure": {"cell": {"a": 7.298, "c": 14.984}, "sites": [["Rb", "2b", 0, 0, 0], ["Ce", "2c", "1/3", "2/3", 0.25], ["Mg", "2d", "2/3", "1/3", 0.25], ["Br", "12i", 0.0238, 0.3806, 0.6437]], "relaxed_in": "r²SCAN+U (U = 1 eV on Ce)", "starting_structure": "a calculated one from the Alexandria database"}, "values": {"mean_charges_e": {"Rb": 0.88, "Ce": 2.01, "Mg": 1.72, "Br": -0.77}, "mean_basin_volumes_Å3": {"Rb": 30.4, "Ce": 21.2, "Mg": 6.1, "Br": 43.2}}, "ground_state": {"method": "r²SCAN+U", "program": "our DFT code", "energy_above_hull_meV_per_atom": 32, "magnetic_order": "ferromagnetic", "kind_of_order_is_decided_in_this_method": false}, "notes_on_the_results": {"notes": ["The basins leave out 8% of the cell, where the density is under 0.001 electrons per bohr³.", "The remaining notes are on the crystal's structure and ground state.", "The magnetic order is undecided, since the lowest states are too close to rank with confidence. The spins lie 7.3 Å or more apart and hardly couple, so they would be paramagnetic at all but the lowest temperatures."]}, "run_times": {"this_property": ["Our DFT code, r²SCAN+U single point with Bader charges (18 atoms, 75 k-points, spin-polarised): 32 s on 16 vCPUs (Intel Xeon)."]}}